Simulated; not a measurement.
{"formula": "La3PdZn3", "space_group": "Imm2", "property": "electric field gradients and quadrupole couplings", "method": {"name": "r²SCAN", "program": "our DFT code", "known_error": "These runs use our DFT code's usual PAW data, as the ground state did."}, "notes": ["The gradients are for atoms at rest. Vzz is the tensor's principal value of largest size. A coupling is the size of eQVzz/h, for the isotope's tabulated quadrupole moment Q (Stone, IAEA, INDC(NDS)-0833, 2021). A site's number counts its element's sites in the structure's order.", "The gradients are those of the magnetic state, whose order, uneven filling of the orbitals or slight distortion can give a site a gradient or an asymmetry that the structure's symmetry forbids. Where it makes a site's atoms differ, the largest is given. An NQR line leaves out the hyperfine field of that order, which would split it."], "caution": "Some of these results are doubtful; see the notes after them.", "structure": {"cell": {"a": 3.891, "b": 4.547, "c": 19.943}, "sites": [["La", "2a", 0, 0, 0], ["La", "2a", 0, 0, 0.372], ["La", "2b", 0, 0.5, 0.1781], ["Pd", "2b", 0, 0.5, 0.6168], ["Zn", "2a", 0, 0, 0.5462], ["Zn", "2a", 0, 0, 0.817], ["Zn", "2b", 0, 0.5, 0.7483]], "relaxed_in": "r²SCAN", "starting_structure": "a calculated one from the Alexandria database"}, "values": {"sites": {"La1": {"Vzz_1e21_V_per_m2": 2.7, "asymmetry": 0.2, "Vzz_axis": "along a", "isotope": "139La", "quadrupole_coupling_size_MHz": 13.4, "highest_NQR_line_MHz": 2.87}, "La2": {"Vzz_1e21_V_per_m2": 4.72, "asymmetry": 0.14, "Vzz_axis": "along a", "isotope": "139La", "quadrupole_coupling_size_MHz": 23.5, "highest_NQR_line_MHz": 5.02}, "La3": {"Vzz_1e21_V_per_m2": 4.03, "asymmetry": 0.97, "Vzz_axis": "along a", "isotope": "139La", "quadrupole_coupling_size_MHz": 20.1, "highest_NQR_line_MHz": 3.87}, "Pd": {"Vzz_1e21_V_per_m2": 14.5, "asymmetry": 0.03, "isotope": "105Pd", "quadrupole_coupling_size_MHz": 231, "highest_NQR_line_MHz": 69.2}, "Zn1": {"Vzz_1e21_V_per_m2": 6.74, "asymmetry": 0.12, "isotope": "67Zn", "quadrupole_coupling_size_MHz": 19.9, "highest_NQR_line_MHz": 5.95}, "Zn2": {"Vzz_1e21_V_per_m2": 7.28, "asymmetry": 0.34, "isotope": "67Zn", "quadrupole_coupling_size_MHz": 21.5, "highest_NQR_line_MHz": 6.3}, "Zn3": {"Vzz_1e21_V_per_m2": 7.68, "asymmetry": 0.24, "isotope": "67Zn", "quadrupole_coupling_size_MHz": 22.7, "highest_NQR_line_MHz": 6.72}}}, "ground_state": {"method": "r²SCAN", "program": "our DFT code", "energy_above_hull_meV_per_atom": 37, "magnetic_order": "ferromagnetic", "kind_of_order_is_decided_in_this_method": false}, "notes_on_the_results": {"notes": ["The gradient at Pd is what is left of large parts that cancel. In our repeats of gradients over 0.3 × 10²¹ V/m² that passed our other checks, our DFT code's and VASP's sizes differed by over a quarter at 3 of 36 sites of Pd.", "At Pd, Zn1, Zn2 and Zn3, a coarser mesh of k-points may change the gradient by up to a quarter, or by 0.04 × 10²¹ V/m² where it is small.", "Where the asymmetry is near 1, Vzz's sign and axis say little.", "The remaining notes are on the crystal's structure and ground state.", "The magnetic order is undecided, since a rougher run with opposed spins, which are slight within the atomic spheres, ended near or below parallel spins and wasn't followed up. DFT often gives a metal weak moments that the real one lacks, so this one's may not be real."]}, "run_times": {"this_property": ["Our DFT code, r²SCAN single point with electric field gradients (7 atoms, 2,352 k-points, spin-polarised): 6.3 min on 16 vCPUs (Intel Xeon).", "Our DFT code, r²SCAN single point with electric field gradients on a coarser k-mesh as a check (7 atoms, 1,024 k-points, spin-polarised): 7.8 min on 4 vCPUs (Intel Xeon).", "Together these used 2.2 vCPU-hours."]}}